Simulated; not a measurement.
{"formula": "Ba4SrNb3O12", "space_group": "Im-3m", "property": "relaxed structure and formation energy", "method": {"name": "r²SCAN", "program": "dft", "known_error": "On oxides and halides in our tests, it missed measured formation enthalpies by 0.07 eV per atom and volumes by 1% on average. Its competing phases and elements may have used any of our builds. Put on one zero, their energies agreed within 0.13 meV per atom in nine of ten, but about one magnetic run in fifty ended in another state."}, "notes": ["A learned potential took the relaxation's first steps, and DFT finished it. No distortion of lower symmetry was looked for, except any that an order of spins or orbitals brings, so the crystal may be unstable against one.", "The hull is built from a list of measured and predicted phases of these elements, in the same method. Most of those were relaxed by a learned potential and then loosely by DFT, which in a few left the potential's cell as it was.", "In our tests the cohesive energies of 22 transition metals missed by 0.4 eV per atom on average, and a compound carries its elements' errors in proportion.", "The states at the Fermi level are averaged over about 0.1 eV.", "A label such as O1 counts that element's sites, in the structure's order.", "The formation energy is relative to bcc Ba, fcc Sr (ferromagnetic in r²SCAN, unlike the real metal; the moments lower that metal by about 8 meV per Sr atom), bcc Nb and O₂ molecules.", "Our list of phases has no other structure of this formula, so none was compared.", "Without a U, r²SCAN can turn an insulating oxide or halide with moments into a metal.", "r²SCAN can give a metal moments that are too large, or that the real one lacks, and can choose the wrong order."], "caution": "Some of these results are doubtful; see the notes after them.", "structure": {"cell": {"a": 8.433}, "sites": [["Ba", "8c", 0.25, 0.25, 0.25], ["Sr", "2a", 0, 0, 0], ["Nb", "6b", 0, 0.5, 0.5], ["O", "12d", 0.25, 0, 0.5], ["O", "12e", 0.2742, 0, 0]], "relaxed_in": "r²SCAN", "before_relaxation": {"source": "a calculated one from the Alexandria database", "space_group": "Im-3m", "cell": {"a": 8.542}, "sites": [["Ba", "8c", 0.25, 0.25, 0.25], ["Sr", "2a", 0, 0, 0], ["Nb", "6b", 0, 0.5, 0.5], ["O", "12d", 0.25, 0, 0.5], ["O", "12e", 0.2732, 0, 0]]}}, "values": {"formation_energy_eV_per_atom": -3.103, "energy_above_hull_meV_per_atom": 66, "cohesive_energy_eV_per_atom": 6.27, "band_gap_eV": 0.0, "states_at_fermi_level_per_eV_per_atom": 0.26, "unenhanced_sommerfeld_coefficient_mJ_per_K2_per_mol_of_atoms": 0.62, "density_g_per_cm3": 6.13, "volume_Å3_per_atom": 14.99, "magnetic_order": "ferromagnetic", "kind_of_order_is_decided_in_this_method": true, "net_moment_μB_per_formula_unit": 0.97, "dimensions_of_bonding": 3, "is_polar": false, "nearest_neighbours_Å": {"Nb–O": 1.9, "Sr–O": 2.31, "Ba–O": 2.98}, "neighbours": {"Ba": "12 O (6 at 2.98 and 6 at 2.99 Å) [BaO₁₂ cuboctahedron]", "Sr": "6 O at 2.31 Å [SrO₆ octahedron]", "Nb": "6 O (2 at 1.90 and 4 at 2.11 Å) [NbO₆ octahedron, uneven bonds]", "O1": "2 Nb at 2.11 Å (180° apart) and 4 Ba at 2.98 Å", "O2": "1 Nb at 1.90 Å, 1 Sr at 2.31 Å and 4 Ba at 2.99 Å"}, "shortest_distances_of_other_pairs_Å": {"Ba–Sr": 3.65, "Ba–Nb": 3.65}, "lowest_mixture_of_other_formulas": [{"formula": "Ba3SrNb2O9", "space_group": "P6_3/m", "share_of_atoms": 0.75, "formation_energy_eV_per_atom": -3.185, "structure_is_from": "the Materials Project"}, {"formula": "BaNbO3", "space_group": "Pm-3m", "share_of_atoms": 0.25, "formation_energy_eV_per_atom": -3.116, "structure_is_from": "the Materials Project"}], "energy_above_that_mixture_meV_per_atom": 66}, "notes_on_the_results": {"notes": ["Through its 12 O, Ba shares faces with 6 Ba, 2 Sr and 6 Nb, and corners with 12 Ba. Through its 6 O, Sr shares faces with 8 Ba, and corners with 6 Nb. Through its 6 O, Nb shares faces with 8 Ba, and corners with 2 Sr and 4 Nb (Nb–O–Nb 180°).", "Its Fermi level lies about 0.4 eV above a gap of about 2.9 eV, with 1 electron between them for every 20 atoms. A functional without exact exchange, or a high symmetry, can spread out a carrier that the real crystal traps."]}, "run_times": {"relaxation_and_ground_state": ["The learned potential PET-MAD, first guess at the structure, which DFT may not use (20 atoms): 11 s on 4 vCPUs (AMD EPYC).", "r²SCAN single point, 5 runs (20 atoms): from 8 s (5×5×5 k-mesh, light settings) to 17 s (7×7×7 k-mesh) on 4 vCPUs (AMD EPYC), summing to 61 s.", "r²SCAN single point, 4 runs (spin-polarised): from 7 s (20 atoms, 5×5×5 k-mesh, light settings) to 12 s (40 atoms, 54 k-points, light settings) on 16 vCPUs (AMD EPYC), summing to 41 s.", "r²SCAN relaxation (20 atoms, 5×5×5 k-mesh, 4 steps): 6 s on 16 vCPUs (AMD EPYC).", "r²SCAN single point with band energies, 2 runs (20 atoms, 7×7×7 k-mesh, spin-polarised): 10 s (bands at 47 k-points) and 14 s (bands at 2 k-points) on 16 vCPUs (AMD EPYC).", "Together these used 24 vCPU-minutes."]}}